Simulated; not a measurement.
{"series": "I on Se's site in different crystals", "what_changes": "the host, in order of its band gap", "about": "These values are gathered from the members' own records, and the series may have further members that aren't given here. A pair of members is compared in the methods that have both. The methods disagree on it if two put it in opposite orders, each by more than any stated margin, and it's otherwise too close to tell if one is within that margin. Signs are counted likewise. A percentage is null where the mean size is within the margin. Agreement between methods doesn't show that they're right.", "quantities": [{"quantity": "the donor level, at which it stops being positive, in eV below the conduction-band bottom", "methods_and_checks": ["Each member is one guest atom in a supercell at one k-point, corrected for the cell's size, and usually by a larger cell in r²SCAN, which in narrow gaps has four. With VASP its structures were searched for in PBEsol and relaxed in r²SCAN, with rVV10 where that is named. The hybrids HSE06 and DD-RSH-CAM, in our DFT code, start mainly from those and from each other's, and r²SCAN's levels are set against HSE06's band edges, so the three aren't independent. Spin–orbit coupling is left out. Where an element has several sites, members may be on different ones. A value that isn't settled is left out, and the members' own records have further doubts. On 104 measured levels r²SCAN was 14% of the gap off on average, which passed our mark. It missed on 3d metals on a site and in Ge. On 105 measured levels HSE06 was 13% of the gap off on average, which passed our mark. It missed on 3d metals on a site, on interstitials and in Ge. On 98 measured levels DD-RSH-CAM was 16% of the gap off on average, which passed our mark. It missed on 3d metals on a site, on interstitials, in Ge, on single acceptors, on interstitial hydrogen and on 3d metals. The tests of the method as it's run here weren't blind: the calculation, and our rules for which values count, were refined after results on those cases had been seen, though nothing was fitted to them. In earlier blind tests against measurement, all three passed our mark on hydrogen and missed it on single donors, and r²SCAN passed it on 3d metals and missed it on single acceptors. A level in the gap is never negative, so the tally of signs says nothing here."], "members": [{"member": "PbSe (Fm-3m)", "note": "A hydrogen-like model gives it in each method.", "r²SCAN+rVV10": 0.0, "HSE06": 0.0, "DD-RSH-CAM": 0.0}, {"member": "Bi2Se3 (R-3m)", "note": "A hydrogen-like model gives it in each method.", "r²SCAN+rVV10": 0.0, "HSE06": 0.0, "DD-RSH-CAM": 0.0}, {"member": "As2Se3 (C2/m)", "note": "It is (+1/−1) in each method.", "r²SCAN+rVV10": 0.3, "HSE06": 0.25, "DD-RSH-CAM": 0.21}, {"member": "InSe (R3m)", "note": "A hydrogen-like model gives it in each method.", "r²SCAN+rVV10": 0.02, "HSE06": 0.02, "DD-RSH-CAM": 0.02}, {"member": "MoSe2 (P6_3/mmc)", "r²SCAN+rVV10": 0.32, "HSE06": 0.44, "DD-RSH-CAM": 0.45}, {"member": "GeSe (Pnma)", "note": "None is counted, though there may be one, in r²SCAN+rVV10. It isn't settled in HSE06 and DD-RSH-CAM."}, {"member": "CdSe (P6_3mc)", "note": "A hydrogen-like model gives it in each method.", "r²SCAN+rVV10": 0.02, "HSE06": 0.02, "DD-RSH-CAM": 0.02}, {"member": "Ge4Se3S (P-1)", "note": "It is (+1/−1) in each method.", "r²SCAN+rVV10": 0.18, "HSE06": 0.14, "DD-RSH-CAM": 0.11}, {"member": "Sb2Se3 (Pnma)", "note": "It is (+1/−1) in each method.", "r²SCAN+rVV10": 0.25, "HSE06": 0.21, "DD-RSH-CAM": 0.18}, {"member": "WSe2 (P6_3/mmc)", "r²SCAN+rVV10": 0.29, "HSE06": 0.27, "DD-RSH-CAM": 0.27}, {"member": "Ge4SeS3 (P-1)", "note": "It is (+1/−1) in HSE06 and DD-RSH-CAM. It isn't settled in r²SCAN+rVV10.", "HSE06": 0.19, "DD-RSH-CAM": 0.17}, {"member": "As2Se3 (P2_1/c)", "r²SCAN+rVV10": 0.92, "HSE06": 0.87, "DD-RSH-CAM": 0.93}, {"member": "GeSe2 (I-42d)", "note": "It is (+1/−1) in each method.", "r²SCAN+rVV10": 0.98, "HSE06": 0.97, "DD-RSH-CAM": 1.13}, {"member": "GeAsSe (Pnna)", "note": "It is (+1/−1) in each method.", "r²SCAN+rVV10": 0.71, "HSE06": 0.66, "DD-RSH-CAM": 0.76}, {"member": "ZnSe (F-43m)", "note": "A hydrogen-like model gives it in each method.", "r²SCAN": 0.02, "HSE06": 0.02, "DD-RSH-CAM": 0.02}, {"member": "MgZn7Se8 (F-43m)", "note": "A hydrogen-like model gives it in each method.", "r²SCAN": 0.02, "HSE06": 0.02, "DD-RSH-CAM": 0.02}, {"member": "MgZn3Se4 (P-43m)", "note": "A hydrogen-like model gives it in each method.", "r²SCAN": 0.03, "HSE06": 0.03, "DD-RSH-CAM": 0.03}, {"member": "Zn4SeS3 (P-43m)", "note": "It is (+1/−1) in DD-RSH-CAM. A hydrogen-like model gives it in r²SCAN and HSE06.", "r²SCAN": 0.03, "HSE06": 0.03, "DD-RSH-CAM": 0.05}, {"member": "MgZnSe2 (P-4m2)", "note": "A hydrogen-like model gives it in each method.", "r²SCAN+rVV10": 0.04, "HSE06": 0.04, "DD-RSH-CAM": 0.04}], "agreement": {"margin": 0.05, "all methods": {"on_each_member's_sign": {"agree": 9, "disagree": 0, "too_close_to_tell": 9}, "on_each_pair's_order": {"agree": 109, "disagree": 0, "too_close_to_tell": 44}}, "DD-RSH-CAM against HSE06": {"on_each_member's_sign": {"agree": 9, "disagree": 0, "too_close_to_tell": 9}, "on_each_pair's_order": {"agree": 112, "disagree": 0, "too_close_to_tell": 41}, "mean_difference": 0.0128, "mean_absolute_difference_as_percent_of_the_mean_size": 11.2, "mean_absolute_difference_in_changes_between_members_as_percent_of_their_mean_size": 14.7}, "r²SCAN+rVV10 against HSE06": {"on_each_member's_sign": {"agree": 8, "disagree": 0, "too_close_to_tell": 5}, "on_each_pair's_order": {"agree": 63, "disagree": 0, "too_close_to_tell": 15}, "mean_difference": 0.0108, "mean_absolute_difference_as_percent_of_the_mean_size": 9.8, "mean_absolute_difference_in_changes_between_members_as_percent_of_their_mean_size": 11.6}, "r²SCAN against HSE06": {"on_each_member's_sign": {"agree": 0, "disagree": 0, "too_close_to_tell": 4}, "on_each_pair's_order": {"agree": 0, "disagree": 0, "too_close_to_tell": 6}, "mean_difference": 0.0, "mean_absolute_difference_as_percent_of_the_mean_size": null, "mean_absolute_difference_in_changes_between_members_as_percent_of_their_mean_size": null}}}, {"quantity": "the acceptor level, at which it turns negative, in eV above the valence-band top", "methods_and_checks": ["Each member is one guest atom in a supercell at one k-point, corrected for the cell's size, and usually by a larger cell in r²SCAN, which in narrow gaps has four. With VASP its structures were searched for in PBEsol and relaxed in r²SCAN, with rVV10 where that is named. The hybrids HSE06 and DD-RSH-CAM, in our DFT code, start mainly from those and from each other's, and r²SCAN's levels are set against HSE06's band edges, so the three aren't independent. Spin–orbit coupling is left out. Where an element has several sites, members may be on different ones. A value that isn't settled is left out, and the members' own records have further doubts. On 104 measured levels r²SCAN was 14% of the gap off on average, which passed our mark. It missed on 3d metals on a site and in Ge. On 105 measured levels HSE06 was 13% of the gap off on average, which passed our mark. It missed on 3d metals on a site, on interstitials and in Ge. On 98 measured levels DD-RSH-CAM was 16% of the gap off on average, which passed our mark. It missed on 3d metals on a site, on interstitials, in Ge, on single acceptors, on interstitial hydrogen and on 3d metals. The tests of the method as it's run here weren't blind: the calculation, and our rules for which values count, were refined after results on those cases had been seen, though nothing was fitted to them. In earlier blind tests against measurement, all three passed our mark on hydrogen and missed it on single donors, and r²SCAN passed it on 3d metals and missed it on single acceptors. A level in the gap is never negative, so the tally of signs says nothing here."], "members": [{"member": "PbSe (Fm-3m)", "note": "None is counted, though there may be one, in each method."}, {"member": "Bi2Se3 (R-3m)", "note": "None is counted, though there may be one, in each method."}, {"member": "As2Se3 (C2/m)", "note": "It is (+1/−1) in each method.", "r²SCAN+rVV10": 0.76, "HSE06": 0.78, "DD-RSH-CAM": 0.73}, {"member": "InSe (R3m)", "note": "None was found in each method."}, {"member": "MoSe2 (P6_3/mmc)", "r²SCAN+rVV10": 1.3, "HSE06": 1.26, "DD-RSH-CAM": 1.21}, {"member": "GeSe (Pnma)", "note": "None is counted, though there may be one, in r²SCAN+rVV10. It isn't settled in HSE06 and DD-RSH-CAM."}, {"member": "CdSe (P6_3mc)", "note": "None was found in each method."}, {"member": "Ge4Se3S (P-1)", "note": "It is (+1/−1) in each method.", "r²SCAN+rVV10": 1.28, "HSE06": 1.33, "DD-RSH-CAM": 1.31}, {"member": "Sb2Se3 (Pnma)", "note": "It is (+1/−1) in each method.", "r²SCAN+rVV10": 1.16, "HSE06": 1.23, "DD-RSH-CAM": 1.19}, {"member": "WSe2 (P6_3/mmc)", "note": "None was found in each method."}, {"member": "Ge4SeS3 (P-1)", "note": "It is (+1/−1) in HSE06 and DD-RSH-CAM. It isn't settled in r²SCAN+rVV10.", "HSE06": 1.44, "DD-RSH-CAM": 1.4}, {"member": "As2Se3 (P2_1/c)", "note": "None is counted, though there may be one, in r²SCAN+rVV10.", "HSE06": 1.71, "DD-RSH-CAM": 1.77}, {"member": "GeSe2 (I-42d)", "note": "It is (+1/−1) in each method.", "r²SCAN+rVV10": 1.4, "HSE06": 1.47, "DD-RSH-CAM": 1.72}, {"member": "GeAsSe (Pnna)", "note": "It is (+1/−1) in each method.", "r²SCAN+rVV10": 1.56, "HSE06": 1.62, "DD-RSH-CAM": 1.7}, {"member": "ZnSe (F-43m)", "note": "None is counted, though there may be one, in each method."}, {"member": "MgZn7Se8 (F-43m)", "note": "None is counted, though there may be one, in each method."}, {"member": "MgZn3Se4 (P-43m)", "note": "None was found in each method."}, {"member": "Zn4SeS3 (P-43m)", "note": "It is (+1/−1) in DD-RSH-CAM. None was found in r²SCAN and HSE06.", "DD-RSH-CAM": 3.66}, {"member": "MgZnSe2 (P-4m2)", "note": "None was found in each method."}], "agreement": {"margin": 0.05, "all methods": {"on_each_member's_sign": {"agree": 8, "disagree": 0}, "on_each_pair's_order": {"agree": 23, "disagree": 0, "too_close_to_tell": 5}}, "HSE06 against DD-RSH-CAM": {"on_each_member's_sign": {"agree": 8, "disagree": 0}, "on_each_pair's_order": {"agree": 24, "disagree": 0, "too_close_to_tell": 4}, "mean_difference": -0.0237, "mean_absolute_difference_as_percent_of_the_mean_size": 5.3, "mean_absolute_difference_in_changes_between_members_as_percent_of_their_mean_size": 26.7}, "r²SCAN+rVV10 against DD-RSH-CAM": {"on_each_member's_sign": {"agree": 6, "disagree": 0}, "on_each_pair's_order": {"agree": 12, "disagree": 0, "too_close_to_tell": 3}, "mean_difference": -0.0667, "mean_absolute_difference_as_percent_of_the_mean_size": 8.1, "mean_absolute_difference_in_changes_between_members_as_percent_of_their_mean_size": 38.9}}}, {"quantity": "formation energy from the elements at 0 K, with the Fermi level in mid-gap, in eV", "methods_and_checks": ["The guest comes from its element at 0 K, and any atom that it replaces returns to its own, so no compound limits their chemical potentials. The Fermi level is in the middle of HSE06's gap, and each method has its own lowest charge there. The elements have r²SCAN's structures and magnetic orders in each method, but for weak moments and moves worth under 0.05 eV, and any change that r²SCAN found in a larger supercell is added in each. Unless it's noted otherwise, the r²SCAN and rev-vdW-DF2 values are VASP's, shifted by our DFT code's difference from it on single points in r²SCAN. The HSE06 value comes from the same code and supercells as its levels, with no dispersion forces. The rev-vdW-DF2 value comes from single points in VASP on r²SCAN's structures and spins, at each charge within 0.5 eV of the lowest in r²SCAN. HSE06's and rev-vdW-DF2's formation energies haven't been checked against measurements."], "members": [{"member": "PbSe (Fm-3m)", "r²SCAN+rVV10": 0.31, "HSE06": 0.29, "rev-vdW-DF2": 0.33}, {"member": "Bi2Se3 (R-3m)", "r²SCAN+rVV10": -0.04, "HSE06": -0.1, "rev-vdW-DF2": -0.04}, {"member": "As2Se3 (C2/m)", "r²SCAN+rVV10": 0.24, "HSE06": 0.21, "rev-vdW-DF2": 0.16}, {"member": "InSe (R3m)", "r²SCAN+rVV10": 0.9, "HSE06": 0.93, "rev-vdW-DF2": 0.82}, {"member": "MoSe2 (P6_3/mmc)", "r²SCAN+rVV10": 1.68, "HSE06": 1.78, "rev-vdW-DF2": 1.56}, {"member": "GeSe (Pnma)", "r²SCAN+rVV10": 0.92, "rev-vdW-DF2": 0.69}, {"member": "CdSe (P6_3mc)", "r²SCAN+rVV10": 0.07, "HSE06": 0.08, "rev-vdW-DF2": 0.08}, {"member": "Ge4Se3S (P-1)", "r²SCAN+rVV10": 0.98, "HSE06": 0.92, "rev-vdW-DF2": 0.8}, {"member": "Sb2Se3 (Pnma)", "r²SCAN+rVV10": 0.13, "HSE06": 0.16, "rev-vdW-DF2": 0.06}, {"member": "WSe2 (P6_3/mmc)", "r²SCAN+rVV10": 2.02, "HSE06": 2.12, "rev-vdW-DF2": 1.86}, {"member": "Ge4SeS3 (P-1)", "r²SCAN+rVV10": 1.09, "HSE06": 1.05, "rev-vdW-DF2": 0.94}, {"member": "As2Se3 (P2_1/c)", "r²SCAN+rVV10": 0.85, "HSE06": 0.93, "rev-vdW-DF2": 0.63}, {"member": "GeSe2 (I-42d)", "r²SCAN+rVV10": 1.01, "HSE06": 1.07, "rev-vdW-DF2": 0.79}, {"member": "GeAsSe (Pnna)", "r²SCAN+rVV10": 1.02, "HSE06": 1.08, "rev-vdW-DF2": 0.8}, {"member": "ZnSe (F-43m)", "r²SCAN": 0.88, "HSE06": 0.86, "rev-vdW-DF2": 0.82}, {"member": "MgZn7Se8 (F-43m)", "r²SCAN": 0.76, "HSE06": 0.75, "rev-vdW-DF2": 0.75}, {"member": "MgZn3Se4 (P-43m)", "r²SCAN": 0.74, "HSE06": 0.72, "rev-vdW-DF2": 0.69}, {"member": "Zn4SeS3 (P-43m)", "r²SCAN": 1.1, "HSE06": 1.09, "rev-vdW-DF2": 1.03}, {"member": "MgZnSe2 (P-4m2)", "r²SCAN+rVV10": 0.72, "HSE06": 0.74, "rev-vdW-DF2": 0.7}], "agreement": {"margin": 0.1, "all methods": {"on_each_member's_sign": {"agree": 16, "disagree": 0, "too_close_to_tell": 3}, "on_each_pair's_order": {"agree": 123, "disagree": 1, "too_close_to_tell": 43}}, "HSE06 against rev-vdW-DF2": {"on_each_member's_sign": {"agree": 15, "disagree": 0, "too_close_to_tell": 3}, "on_each_pair's_order": {"agree": 115, "disagree": 1, "too_close_to_tell": 37}, "mean_difference": 0.106, "mean_absolute_difference_as_percent_of_the_mean_size": 16.3, "mean_absolute_difference_in_changes_between_members_as_percent_of_their_mean_size": 24.6}, "r²SCAN+rVV10 against rev-vdW-DF2": {"on_each_member's_sign": {"agree": 12, "disagree": 0, "too_close_to_tell": 3}, "on_each_pair's_order": {"agree": 81, "disagree": 0, "too_close_to_tell": 24}, "mean_difference": 0.115, "mean_absolute_difference_as_percent_of_the_mean_size": 17.3, "mean_absolute_difference_in_changes_between_members_as_percent_of_their_mean_size": 18.0}, "r²SCAN against rev-vdW-DF2": {"on_each_member's_sign": {"agree": 4, "disagree": 0}, "on_each_pair's_order": {"agree": 4, "disagree": 0, "too_close_to_tell": 2}, "mean_difference": 0.0475, "mean_absolute_difference_as_percent_of_the_mean_size": 5.8, "mean_absolute_difference_in_changes_between_members_as_percent_of_their_mean_size": 17.4}}}]}